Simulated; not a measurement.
{"formula": "Y3Ni2Al6", "space_group": "Im-3m", "property": "Bader charges", "method": {"name": "r²SCAN, with Bader's analysis of the density", "program": "our DFT code", "known_error": "In our tests on over 100 crystals, our DFT code's and VASP's mean charges of an element differed by 0.01 e in the median, and by about 0.3 e at most, in perchlorates, where our DFT code's match a calculation with all the electrons."}, "notes": ["A Bader charge is not an oxidation state: in a salt it's usually smaller, and in an alloy it also counts how the atoms share the space.", "Our own script averages the atoms' charges, and gives any maximum of the density on a bond between two like atoms of a non-metal or metalloid to those atoms.", "Electrons between the atoms, as in an electride, count as an atom's unless the density has a maximum there."], "values": {"mean_charges_e": {"Y": 1.41, "Ni": -2.49, "Al": 0.18}, "mean_basin_volumes_Å3": {"Y": 17.3, "Ni": 25.7, "Al": 15.7}, "electrons_outside_the_atoms_per_formula_unit": 0.3}, "structure": {"cell": {"a": 9.283}, "sites": [["Y", "12e", 0.2698, 0, 0], ["Ni", "8c", 0.25, 0.25, 0.25], ["Al", "24h", 0, 0.3295, 0.3295]], "relaxed_in": "r²SCAN", "starting_structure": "a calculated one from the Alexandria database"}, "ground_state": {"method": "r²SCAN", "program": "our DFT code", "energy_above_hull_meV_per_atom": 103, "magnetic_order": "none"}, "notes_on_the_results": {"notes": ["The density has maxima away from the nuclei, whose 0.30 electrons per formula unit belong to no atom."]}, "run_times": {"this_property": ["Our DFT code, r²SCAN single point with Bader charges (22 atoms, 6×6×6 k-mesh): 4.1 min on 4 vCPUs (AMD EPYC)."]}}